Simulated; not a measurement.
{"formula": "La2AgGa7", "space_group": "P-4m2", "property": "plasma frequency and Fermi velocity", "method": {"name": "r²SCAN", "program": "The DFT code and BoltzTraP2 26.3.1", "known_error": "In our tests on 28 metals, its plasma frequencies missed the measured ones by 13% in the median and were mostly too high, most of all in the magnets Fe and FeSn, at 1.7 and 2.6 times the measured."}, "notes": ["The sums over the Fermi surface are at 300 K, without spin–orbit coupling. The plasma frequency is Drude's, unscreened. All electrons are taken to have one mean free path λ, which isn't calculated. Correlations that make electrons heavier are left out."], "caution": "Some of these results are doubtful; see the notes after them.", "structure": {"cell": {"a": 4.398, "c": 10.546}, "sites": [["La", "2g", 0, 0.5, 0.2506], ["Ag", "1a", 0, 0, 0], ["Ga", "1b", 0.5, 0.5, 0], ["Ga", "1c", 0.5, 0.5, 0.5], ["Ga", "1d", 0, 0, 0.5], ["Ga", "2g", 0, 0.5, 0.6319], ["Ga", "2g", 0, 0.5, 0.8663]], "relaxed_in": "r²SCAN", "starting_structure": "a calculated one from the Open Quantum Materials Database"}, "values": {"plasma_frequency_eV": 2.58, "rms_fermi_velocity_1e5_m_per_s": 5.43, "resistivity_times_mean_free_path_1e-16_ohm_m2": 44.5, "lowest_plasma_frequency_eV": 1.53, "highest_plasma_frequency_eV": 2.97, "resistivity_times_mean_free_path_along_best_axis_1e-16_ohm_m2": 35.3, "resistivity_times_mean_free_path_along_worst_axis_1e-16_ohm_m2": 92.4}, "ground_state": {"method": "r²SCAN", "program": "dft", "energy_above_hull_meV_per_atom": 0, "magnetic_order": "none"}, "notes_on_the_results": {"notes": ["The plasma frequency is 2.97 eV in the ab plane and 1.53 along c, with a root mean square of 2.58. On their own k-mesh, these sums have 0.18 states per eV and atom at the Fermi level.", "The resistivity times λ is 35.3 × 10⁻¹⁶ Ω m² in the ab plane and 92.4 along c, with a harmonic mean of 44.5.", "These figures aren't quite converged: between the two densest k-meshes that were used, the lowest, the middle and the highest plasma frequency differ by 0.01, 0.10 and 0.10 eV, and their root mean square by 3%.", "A check of the slopes at some points suggests that the interpolation makes the plasma frequency about 5% too low.", "The remaining notes are on the crystal's structure and ground state.", "Learned potentials relaxed some other structures of this formula and put them higher, and DFT didn't calculate them, so one may still be lower."]}, "run_times": {"this_property": ["r²SCAN single point with band energies (10 atoms, 256 k-points, bands at 50 k-points): 39 s on 4 vCPUs (AMD EPYC).", "r²SCAN single point with band energies, 19 runs (10 atoms, 256 k-points): from 12 s (bands at 105 k-points) to 99 s (bands at 2,004 k-points) on 16 vCPUs (AMD EPYC), summing to 17 min.", "BoltzTraP2, band interpolation and Boltzmann transport, 5 runs (10 atoms): from 3 s (5 bands, 50 irreducible k-points) to 26 s (6 bands, 1,650 irreducible k-points) on 4 vCPUs (AMD EPYC), summing to 50 s.", "BoltzTraP2, band interpolation and Boltzmann transport, 2 runs (10 atoms, 6 bands): 2.4 min (4,356 irreducible k-points) and 12 min (12,028 irreducible k-points) on 32 vCPUs.", "Together these used 12 vCPU-hours."]}}